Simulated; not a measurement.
{"step": "Ru(Me-amd)* → Ru* + Me-amd*", "abbreviations": {"Me-amd": "N,N'-dimethylacetamidinate, C4H9N2"}, "face": "CsCl-type RuSi(110)", "about": "Part of a network of reactions for the thermal atomic layer deposition of RuSi on itself. The slab was cut from the crystal at rev-vdW-DF2's lattice (a = 2.931 Å), and is 6.3 Å thick, with its lowest 50% of atoms held and Ru and Si outermost. In rev-vdW-DF2 it had the lowest surface energy of 8 endings of 5 low-index faces that aren't polar, each in its smallest cell, at chemical potentials midway between those of the film's equilibria with its two neighbouring solids. In rev-vdW-DF2's tests of this slab with Cl, CO and an adatom, a finer k-mesh than the energies' moved an energy of adsorption by up to 0.03 eV (1.5%), a wider cell (where the site was the same) by 0.02 eV (1.1%), and more held layers by 0.04 eV (2.2%), where the percentages are of those energies' mean size. The film is taken to be this form of the crystal, though it may grow in another, or be amorphous.", "method": "Plane-wave PAW DFT in our DFT code. rev-vdW-DF2 made the structures and vibrations, from starts that learned potentials proposed, and r²SCAN+rVV10, optB88-vdW and RPBE are single points on those structures. optB88-vdW is close kin to rev-vdW-DF2, so their agreement shows little, and RPBE has no dispersion, so it binds large fragments too weakly. A star marks what is adsorbed. Each fragment is alone in its cell on a clean face, where a film that grows is crowded and rough. Energies are electronic, with no zero-point energy unless they say so. The slab is Ru32Si32, with its lowest 32 atoms held, in a cell of 0.97 nm² by 25 Å, with a dipole correction. Its k-mesh is 2×2 shifted for structures and 3×3 for energies, which are extrapolated from a Gaussian smearing of 0.2 eV. Each energy had a search for lower electronic states. rev-vdW-DF2's also tested for a magnet, and the other methods have spin only where it found one. Wavenumbers are with the slab held still, so by the reduced mass the stretch of a bond to one of its atoms is too low, by up to about half where that atom is much the lighter. Reactants and products are each at their lowest found, and apart, from runs that aren't among those timed here. Atoms count as bonded within 1.22 times the sum of their covalent radii plus 0.1 Å, and hollows of different stacking aren't told apart.", "search": "The learned potential PET-MAD began 32 scans, and refined the lowest, which it also tried at 24 other places. Another learned potential climbed from 32 copies of the lowest tops. DFT tried 2 of the lowest paths, and a lower one may exist. Moves between sites and conformers are taken to be faster than the step. One calculator jumped between all these structures, which is the likely cause of any warning on its trajectory's energy.", "known_errors": ["Against 15 barriers of small molecules on Ru, Rh, Ir and NiAl, derived from measurements (three are those of functionals that match molecular beams, one of them RPBE), the mean absolute error was 0.41 eV (46% of the mean size) in rev-vdW-DF2, 0.50 (55%) in r²SCAN+rVV10, 0.35 (39%) in optB88-vdW and 0.16 (18%) in RPBE. On average rev-vdW-DF2 put the 7 from the gas 0.56 eV (77%) too low, the 5 splittings on the surface 0.29 eV (31%) too low and the 3 recombinations 0.28 eV (22%) too high. In rev-vdW-DF2, 29 differences between them of over 0.2 eV (0.87 on average) were 58% off, and 86% had the right sign. So rev-vdW-DF2 missed our pass mark (0.2 eV and 25%, with differences under 50% off and 85% right in sign). RPBE met it. Trends between faces are barely tested. No measured case had a halogen, a precursor or a large ligand, or was on Mo or a silicide.", "In all 26 whole reactions that were checked against tabulated enthalpies (of metal halides, carbonyls and RuO₄), all four methods put the way from the gaseous precursor to the film too far uphill, by a mean 1.6 to 1.9 eV a molecule (47% to 57% of the mean size). Their spread doesn't show this error, and how it's shared among the steps is unknown.", "A random 162 steps were searched again on PET-MAD alone, about three times as hard and from another seed. In rev-vdW-DF2 its top was over 0.1 eV lower (about 14% of a typical barrier) in 24, and that much higher in 11. Only 10 of the lower ones were converged saddles that lead to the products, and those were at most 0.5 eV lower.", "As a test of the program alone, VASP made r²SCAN+rVV10 single points on the same structures for 1099 steps of smaller fragments without spin. Its barriers differed from our DFT code's by a mean 0.004 eV (0.6% of their mean size), and by at most 0.03."], "outcome": "The top is a saddle that was converged on DFT's forces, with a negative curvature along its mode. DFT relaxations from its two sides gave the structures before and after it. Those could stop at 0.05 eV/Å, so either may be a shelf and no true minimum.", "top_above_the_reactants_eV": {"rev-vdW-DF2": 0.66, "r²SCAN+rVV10": 0.61, "optB88-vdW": 0.66, "RPBE": 0.99, "range": "0.38 eV, 52% of their mean size (0.05 eV without RPBE)"}, "reaction_energy_eV": {"rev-vdW-DF2": 0.27, "r²SCAN+rVV10": 0.12, "optB88-vdW": 0.28, "RPBE": 0.45, "range": "0.33 eV, 118% of their mean size (0.16 eV without RPBE)", "signs": "agree"}, "rates": {"about": "By transition-state theory, at kT/h over the highest in free energy of the top and the two sides, with no tunnelling, diffusion or count of equivalent paths. Where two fragments meet, a constant is per site, and is to be multiplied by both coverages. The adsorbate's atoms vibrate harmonically on a rigid slab, with imaginary modes and those under 50 cm⁻¹ raised to that, which understates the entropy of what is loosely bound.", "°C": [200, 300, 400], "forward": {"rev-vdW-DF2_zero_point_change_to_the_top_eV": 0.04, "rev-vdW-DF2_prefactor_over_the_top_at_300_°C_per_s": "1.5e+11", "log10_rate_constant_per_s": {"rev-vdW-DF2": [3.7, 5.0, 5.9], "r²SCAN+rVV10": [4.2, 5.4, 6.2], "optB88-vdW": [3.7, 5.0, 5.9], "RPBE": [0.2, 2.1, 3.4], "range": [4.0, 3.3, 2.8], "range_without_RPBE": [0.5, 0.4, 0.3]}}, "backward": {"rev-vdW-DF2_zero_point_change_to_the_top_eV": -0.01, "rev-vdW-DF2_prefactor_over_the_top_at_300_°C_per_s": "1.0e+12", "log10_rate_constant_per_s": {"rev-vdW-DF2": [7.9, 8.6, 9.2], "r²SCAN+rVV10": [6.9, 7.8, 8.4], "optB88-vdW": [8.1, 8.8, 9.3], "RPBE": [6.3, 7.3, 8.0], "range": [1.8, 1.5, 1.3], "range_without_RPBE": [1.2, 1.0, 0.9]}}}, "in_rev-vdW-DF2": {"apart": {"Ru(Me-amd)*": "Ru to 2 Ru and 2 Si", "Ru*": "Ru to 2 Ru and 2 Si", "Me-amd*": "N to 1 Ru (×2)"}, "along_the_path": {"before": {"eV_against_the_top_on_the_structures_mesh": -0.58, "parting_Ru1–N6_Å": 2.15, "bonded": "Ru to 2 Ru and 2 Si; N to 1 Ru (×2)"}, "top": {"eV_against_the_top_on_the_structures_mesh": 0.0, "parting_Ru1–N6_Å": 3.23, "bonded": "Ru to 2 Ru and 2 Si; N to 1 Ru and 1 Si; N to 1 Ru"}, "after": {"eV_against_the_top_on_the_structures_mesh": -0.27, "parting_Ru1–N6_Å": 4.29, "bonded": "Ru to 2 Ru and 2 Si; N to 1 Si; N to 1 Ru"}}, "at_the_top": {"bonds_to_the_slab_Å": {"Ru1–Si(s)": [2.25, 2.28], "Ru1–Ru(s)": [2.53, 2.74], "N6–Ru(s)": [2.25], "N6–Si(s)": [2.37], "N12–Ru(s)": [2.11]}, "own_bonds_Å": {"C2–N6": 1.47, "N6–C7": 1.37, "C7–C8": 1.51, "C7–N12": 1.32, "N12–C13": 1.46}, "bader_charge_e": -1.14, "bader_charges_e": {"Ru1": -0.69, "C2": 0.32, "N6": -1.1, "C7": 0.98, "C8": 0.01, "N12": -1.1, "C13": 0.32}, "work_function_eV": {"clean": 5.14, "with_it": 3.66}, "d_band_centre_of_the_bonded_atoms_when_clean_eV": -1.33, "moment_of_the_cell_μB": 0.79, "largest_move_of_a_slab_atom_Å": 0.32, "wavenumbers_cm-1": "65i 70 92 116 119 167 175 177 196 204 217 247 256 297 400 464 521 545 604 797 956 998 1023 1073 1085 1099 1126 1132 1318 1350 1377 1402 1413 1421 1424 1435 1449 1466 1508 2887 2896 2946 2947 2954 2984 2987 3025 3054", "structure_Å": "Ru1 0.00 0.00 1.48; C2 -2.76 2.44 2.83; H3 -3.10 3.31 2.25; H4 -1.70 2.61 3.10; H5 -3.37 2.41 3.74; N6 -2.93 1.24 2.01; C7 -3.11 0.06 2.69; C8 -2.83 0.02 4.18; H9 -2.48 -0.97 4.48; H10 -2.06 0.76 4.45; H11 -3.73 0.25 4.77; N12 -3.54 -1.02 2.07; C13 -3.87 -2.21 2.86; H14 -2.98 -2.86 2.98; H15 -4.62 -2.79 2.31; H16 -4.28 -1.95 3.84; Si(s) 0.81 1.52 0.05; Si(s) -1.13 -1.29 -0.03; Ru(s) -1.94 1.23 -0.01; Ru(s) 1.57 -1.20 -0.10; Si(s) -4.38 1.30 0.14; Ru(s) -3.61 -1.13 -0.04"}}, "run_times": ["a search for a fragment's poses with the learned potential PET-MAD (80 atoms): 1,070 s on 16 vCPUs (Intel Xeon).", "a search for a step's saddles with the learned potential PET-MAD (80 atoms): 1,650 s on 16 vCPUs (Intel Xeon).", "rev-vdW-DF2 search for a saddle and its ends in our DFT code, with the learned potential PET-MAD choosing the steps, 2 runs (80 atoms): 1,003 to 1,427 s each on 16 vCPUs (Intel Xeon).", "rev-vdW-DF2 relaxation of a slab in our DFT code (64 atoms): 22 s on 16 vCPUs (AMD EPYC).", "rev-vdW-DF2 single point on a slab in our DFT code, with a search for lower electronic states, 3 runs (64 to 80 atoms): 13 to 498 s each on 16 vCPUs (AMD EPYC, Intel Xeon).", "r²SCAN+rVV10 single point on a slab in our DFT code, with a search for lower electronic states, 2 runs (64 to 80 atoms): 79 to 247 s each on 16 vCPUs (AMD EPYC).", "optB88-vdW single point on a slab in our DFT code, with a search for lower electronic states, 2 runs (64 to 80 atoms): 22 to 171 s each on 16 vCPUs (AMD EPYC).", "RPBE single point on a slab in our DFT code, with a search for lower electronic states, 2 runs (64 to 80 atoms): 19 to 136 s each on 16 vCPUs (AMD EPYC).", "searches for saddles and their ends with a learned potential, and not DFT (80 atoms): 23 s on one shared H100.", "rev-vdW-DF2 force constants of an adsorbate by finite differences in our DFT code, 3 runs (80 atoms): 545 to 1,835 s each on 16 vCPUs (AMD EPYC, Intel Xeon)."]}